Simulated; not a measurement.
{"formula": "Sr2MnScO6", "space_group": "Fm-3m", "property": "plasma frequency and Fermi velocity", "method": {"name": "r²SCAN+U (U = 1.7 eV on Mn)", "program": "The DFT code and BoltzTraP2 26.3.1", "known_error": "In our tests on 28 metals, its plasma frequencies missed the measured ones by 13% in the median and were mostly too high, most of all in the magnets Fe and FeSn, at 1.7 and 2.6 times the measured."}, "notes": ["BoltzTraP2 interpolated the bands from 165 irreducible k-points. The sums over the Fermi surface are at 300 K, without spin–orbit coupling. The plasma frequency is Drude's, unscreened. All electrons are taken to have one mean free path λ, which isn't calculated. Correlations that make electrons heavier are left out.", "These figures depend on the U, and this method can leave a real Mott insulator metallic.", "These are the figures of the magnetic order that is given, and can change much with that order.", "The remaining notes are on the crystal's structure and ground state.", "r²SCAN+U can choose the wrong magnetic order, or give one to a crystal that really has none."], "caution": "The crystal's structure or ground state is in some doubt; see the notes after the results.", "structure": {"cell": {"a": 7.88}, "sites": [["Sr", "8c", 0.25, 0.25, 0.25], ["Mn", "4a", 0, 0, 0], ["Sc", "4b", 0.5, 0.5, 0.5], ["O", "24e", 0.2388, 0, 0]], "relaxed_in": "r²SCAN+U (U = 1.7 eV on Mn)", "starting_structure": "a calculated one from the Alexandria database"}, "values": {"plasma_frequency_eV": 2.16, "rms_fermi_velocity_1e5_m_per_s": 2.91, "resistivity_times_mean_free_path_1e-16_ohm_m2": 31.7, "spin_polarisation_of_current_percent": -100}, "ground_state": {"method": "r²SCAN+U", "program": "dft", "energy_above_hull_meV_per_atom": 22, "magnetic_order": "ferromagnetic"}, "notes_on_the_results": {"notes": ["The mean plasma frequency is 0.01 eV for the majority spin and 2.16 eV for the minority spin, which add in squares. In these sums the two spins have 0.00 and 0.26 states per eV and atom. With one relaxation time, the current's spin polarisation is 100%, in favour of the minority spin.", "The remaining notes are on the crystal's structure and ground state.", "The Mn ions lie on a symmetry axis and, by a rough count from the net moment, may have their d level partly filled. Uniform strains that split it led to no clearly lower state, but no run started from a Jahn–Teller distortion that alternates from ion to ion. So r²SCAN+U could have missed a gap that needs such a distortion, or an order of the orbitals or charges.", "The crystal comes out as a metal with its U, which suits insulators: a U favours moments, and an order of charges or orbitals that would open a gap can be missed."]}, "run_times": {"this_property": ["r²SCAN+U single point with band energies, 5 runs (10 atoms, 1,024 k-points, spin-polarised): from 10 s (bands at 35 k-points) to 22 s (bands at 320 k-points) on 16 vCPUs (AMD EPYC), summing to 76 s.", "BoltzTraP2, band interpolation and Boltzmann transport, 3 runs (10 atoms, 12 bands): from 5 s (35 irreducible k-points) to 6 s (165 irreducible k-points) on 4 vCPUs (AMD EPYC), summing to 16 s.", "Together these used 21 vCPU-minutes."]}}